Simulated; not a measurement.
{"formula": "Cu2CdGeTe4", "space_group": "I-42m", "property": "a calculation that gave no result", "of": {"calculation": "band gap's change with temperature"}, "method": {"name": "the non-adiabatic theory of Allen, Heine and Cardona, with r²SCAN's electrons and harmonic phonons from displaced atoms in a supercell", "program": "dft"}, "notes": ["The remaining notes are on the crystal's structure and ground state.", "r²SCAN+rVV10 puts Cu's and Ag's filled d levels too high, so such a compound's gap is typically 0.6 to 1.1 eV too narrow, and can close.", "With spin–orbit coupling a gap in r²SCAN+rVV10 is usually too narrow, so it needn't be nearer the real one than the gap without."], "structure": {"cell": {"a": 6.151, "c": 11.918}, "sites": [["Cu", "4d", 0, 0.5, 0.25], ["Cd", "2a", 0, 0, 0], ["Ge", "2b", 0, 0, 0.5], ["Te", "8i", 0.2359, 0.2359, 0.3622]], "relaxed_in": "r²SCAN+rVV10", "starting_structure": "a calculated one from the Materials Project"}, "ground_state": {"method": "r²SCAN+rVV10", "program": "dft", "energy_above_hull_meV_per_atom": 13, "magnetic_order": "none"}, "notes_on_the_results": {"notes": ["The long polar waves need the crystal's Born charges, which couldn't be had. The response to a field didn't converge with the k-points."]}, "run_times": {"this_calculation": ["r²SCAN single point (8 atoms, 200 k-points): 27 s on 4 vCPUs (AMD EPYC).", "r²SCAN DFPT permittivity and Born charges with their ground state (8 atoms, 200 k-points, 800-point k-mesh for the field's response in a reduced basis): 5.7 min on 16 vCPUs (Intel Xeon).", "r²SCAN DFPT permittivity and Born charges with their ground state (8 atoms, 800 k-points, 1,920-point k-mesh for the field's response in a reduced basis): 8.9 min on 32 vCPUs (AMD EPYC).", "The learned potential PET-OMAD, relaxation, and quasi-harmonic phonons in supercells (8-atom unit cell): 1.7 min on 4 vCPUs (Intel Xeon).", "r²SCAN+rVV10 single point, 7 runs (8 atoms, 200 k-points): 16 to 42 s each on 4 vCPUs, summing to 3.3 min.", "r²SCAN+rVV10 single point with band energies, 5 runs (8 atoms, 5×5×5 k-mesh, bands at 70 k-points): 27 to 68 s each on 4 vCPUs, summing to 4.2 min.", "r²SCAN+rVV10 single point with band energies, 2 runs (8 atoms, 5×5×5 k-mesh, bands at 70 k-points): 16 to 24 s each on 16 vCPUs (AMD EPYC).", "The learned potential PET-MAD, relaxation, and quasi-harmonic phonons in supercells (8-atom unit cell): 3.1 min on 4 vCPUs (AMD EPYC).", "Together these used 7.3 vCPU-hours."]}}